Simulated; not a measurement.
{"formula": "MnNbTe4", "space_group": "P2/m", "property": "Bader charges", "method": {"name": "r²SCAN+rVV10, with Bader's analysis of the density", "program": "our DFT code", "known_error": "In our tests on over 100 crystals, our DFT code's and VASP's mean charges of an element differed by 0.01 e in the median, and by about 0.3 e at most, in perchlorates, where our DFT code's match a calculation with all the electrons."}, "notes": ["A Bader charge is not an oxidation state: in a salt it's usually smaller, and in an alloy it also counts how the atoms share the space.", "Our own script averages the atoms' charges, and gives any maximum of the density on a bond between two like atoms of a non-metal or metalloid to those atoms.", "Electrons between the atoms, as in an electride, count as an atom's unless the density has a maximum there.", "The values leave out spin–orbit coupling.", "The remaining notes are on the crystal's structure and ground state.", "r²SCAN+rVV10 can give a metal moments that are too large, or that the real one lacks, and can choose the wrong order."], "caution": "The crystal's structure or ground state is in some doubt; see the notes after the results.", "values": {"mean_charges_e": {"Mn": 0.88, "Nb": 1.31, "Te": -0.55}, "mean_basin_volumes_Å3": {"Mn": 12.6, "Nb": 15.7, "Te": 34.5}}, "structure": {"cell": {"a": 6.834, "b": 3.802, "c": 6.391, "beta": 90.52}, "sites": [["Mn", "1a", 0, 0, 0], ["Nb", "1e", 0.5, 0.5, 0], ["Te", "2m", 0.3337, 0, 0.2661], ["Te", "2n", 0.1604, 0.5, 0.752]], "relaxed_in": "r²SCAN+rVV10", "starting_structure": "a calculated one from the Alexandria database"}, "ground_state": {"method": "r²SCAN+rVV10", "program": "our DFT code", "energy_above_hull_meV_per_atom": 65, "magnetic_order": "ferromagnetic", "kind_of_order_is_decided_in_this_method": false}, "notes_on_the_results": {"notes": ["The remaining notes are on the crystal's structure and ground state.", "The magnetic order is undecided, since the lowest states are too close to rank with confidence."]}, "run_times": {"this_property": ["Our DFT code, r²SCAN+rVV10 single point with Bader charges (6 atoms, 512 k-points, spin-polarised): 60 s on 16 vCPUs (Intel Xeon)."]}}